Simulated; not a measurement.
{"formula": "CuNiAlF6", "space_group": "P-31c", "property": "band gap and magnetic moments under pressure", "method": {"name": "r²SCAN+U (U = 2.4 eV on Ni), from cells of slightly less and more volume with the shape and atoms relaxed, at 0 K", "program": "dft", "known_error": "In our tests of r²SCAN on nine mostly stiff crystals without moments, the gap's dE/d ln V was on average 1.0 eV from the measured one and its dE/dP 7 meV per GPa, though a soft crystal's error per GPa can be many times that, and those tests say nothing of a magnet's slopes."}, "notes": ["The remaining notes are on the crystal's structure and ground state.", "In our tests on five chlorides and bromides, the gap in r²SCAN with a U was up to 1.5 eV too narrow. We have tested no fluoride, whose gap may be several eV too narrow.", "r²SCAN+U can choose the wrong magnetic order, or give one to a crystal that really has none."], "caution": "The crystal's structure or ground state is in some doubt; see the notes after the results.", "values": {"gap_slope_with_pressure_meV_per_GPa": -43.9, "gap_slope_with_log_volume_eV": 2.77, "least_direct_gap_slope_with_log_volume_eV": 2.55, "log_moment_slope_with_log_volume": 0.07, "hydrostatic_bulk_modulus_GPa": 63.1}, "structure": {"cell": {"a": 5.07, "c": 9.211}, "sites": [["Cu", "2b", 0, 0, 0], ["Ni", "2c", "1/3", "2/3", 0.25], ["Al", "2d", "2/3", "1/3", 0.25], ["F", "12i", 0.0292, 0.3767, 0.6402]], "relaxed_in": "r²SCAN+U (U = 2.4 eV on Ni)", "starting_structure": "a calculated one from the Alexandria database"}, "ground_state": {"method": "r²SCAN+U", "program": "dft", "energy_above_hull_meV_per_atom": 138, "band_gap_eV": 1.03, "magnetic_order": "antiferromagnetic", "kind_of_order_is_decided_in_this_method": false}, "notes_on_the_results": {"notes": ["With 2% less and more volume (steps of 0.02 in ln V), and the shape and atoms relaxed, in the same magnetic order, the pressure changes by +1.33 and −1.19 GPa, which is a bulk modulus of 63.1 GPa. Each 1% of volume changes a by 0.11% and c by 0.78%.", "The r²SCAN+U gap changes by −53 meV when squeezed and by +57 meV when stretched, so dE/d ln V is 2.77 eV and dE/dP is −43.9 meV per GPa.", "The least direct gap changes by −52 meV when squeezed and by +50 meV when stretched, so its dE/d ln V is 2.55 eV and its dE/dP is −40.5 meV per GPa.", "The integral of the spin density's size, which is 0.23 μB per atom, changes by −0.15% when squeezed and by +0.14% when stretched, so d ln m/d ln V is 0.07.", "The remaining notes are on the crystal's structure and ground state.", "The magnetic order is undecided, since the lowest states are too close to rank with confidence."]}, "run_times": {"this_property": ["r²SCAN+U relaxation in a fixed cell, 5 runs (18 atoms, 256 k-points, spin-polarised): from 14 s (1 step) to 38 s (4 steps) on 16 vCPUs, summing to 2.5 min.", "r²SCAN+U single point with band energies, 3 runs (18 atoms, 256 k-points, spin-polarised): from 14 s to 20 s (both of those: bands at 26 k-points) on 16 vCPUs (AMD EPYC), summing to 50 s.", "Together these used 53 vCPU-minutes."]}}